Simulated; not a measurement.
{"formula": "KMnF3", "space_group": "Pm-3m", "property": "infrared spectrum", "method": {"name": "r²SCAN+U (U = 1.7 eV on Mn), from the harmonic vibrations at Γ and the Born charges, with those charges from Berry phases, and with the electronic permittivity in HSE06", "program": "dft", "known_error": "In our tests of r²SCAN on 200 measured infrared and Raman lines of 41 crystals, half of the frequencies were within 1.6% and nine in ten within 7%, soft ones worst, but no intensity was compared with a measurement; none of those tests was on a magnet."}, "notes": ["In our tests HSE06's electronic permittivity was 5% below the measured one in MnO, and 7 to 25% below PBEsol+U's in four oxides.", "By symmetry, the optical modes are 3T1u, seen in infrared spectra alone; and T2u, seen in neither.", "Only a few kinds of bond are examined in naming a mode's motion, so it may also stretch others.", "The lines are at their harmonic, transverse frequencies. Stability away from Γ wasn't calculated. Intensities are areas, averaged over directions and for a mole of the formula as it's written. A relative one has the largest as 100, and is null where symmetry forbids the line. Only the main shares of the kinetic energy are given.", "The remaining notes are on the crystal's structure and ground state.", "In our tests on five chlorides and bromides, the gap in r²SCAN with a U was up to 1.5 eV too narrow. We have tested no fluoride, whose gap may be several eV too narrow.", "r²SCAN+U can choose the wrong magnetic order, or give one to a crystal that really has none."], "structure": {"cell": {"a": 4.197}, "sites": [["K", "1a", 0, 0, 0], ["Mn", "1b", 0.5, 0.5, 0.5], ["F", "3c", 0, 0.5, 0.5]], "relaxed_in": "r²SCAN+U (U = 1.7 eV on Mn)", "starting_structure": "a measured one from the Crystallography Open Database"}, "values": {"infrared_active_lines": 3, "strongest_line_cm-1": 418, "its_intensity_km_per_mol": 580, "total_intensity_km_per_mol": 1104, "highest_polar_longitudinal_frequency_cm-1": 505, "lines": [{"frequency_cm-1": 92, "symmetry": "T1u", "relative_intensity": 46, "raman_active": false, "kinetic_energy": "K 69%, F 27%"}, {"frequency_cm-1": 114, "symmetry": "T2u", "relative_intensity": null, "raman_active": false, "kinetic_energy": "F 100%"}, {"frequency_cm-1": 181, "symmetry": "T1u", "relative_intensity": 44, "raman_active": false, "kinetic_energy": "F 51%, Mn 44%"}, {"frequency_cm-1": 418, "symmetry": "T1u", "relative_intensity": 100, "raman_active": false, "kinetic_energy": "F 84%, Mn 16%", "motion": "stretches Mn–F"}]}, "ground_state": {"method": "r²SCAN+U", "program": "dft", "energy_above_hull_meV_per_atom": 0, "magnetic_order": "antiferromagnetic"}, "notes_on_the_results": {"notes": ["The Born charges, as means over directions and each element's atoms, are 1.19 for K, 2.32 for Mn and −1.17 for F. A line's dipole needn't follow from the mean Born charges, since their principal values run from −1.76 to −0.87 for F. A flat surface's strongest phonon polariton, at which the permittivity is −1, lies at 475 cm⁻¹."]}, "run_times": {"this_property": ["r²SCAN+U finite-difference Γ-point phonons with their ground state (10 atoms, 4×4×4 k-mesh, spin-polarised): 23 s on 16 vCPUs (Intel Xeon).", "r²SCAN+U single point with Berry-phase polarisation, 5 runs (10 atoms, 4×4×4 k-mesh, spin-polarised): 8 to 20 s each on 4 vCPUs (Intel Xeon), summing to 75 s.", "HSE06 single point (10 atoms, 16 k-points, spin-polarised): 11 s on 16 vCPUs (Intel Xeon).", "HSE06 DFPT permittivity and Born charges with their ground state (10 atoms, 16 k-points, further k-points of its own for the field's response, spin-polarised): 63 s on 16 vCPUs (Intel Xeon).", "Together these used 31 vCPU-minutes."]}}